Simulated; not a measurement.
{"formula": "Np2BrCl8", "space_group": "C2/m", "property": "magnetic ordering temperature, exchange couplings and magnons", "method": {"name": "r²SCAN linear response, with a classical Monte Carlo", "program": "The DFT code and UppASD 6.0.2", "known_error": "Our tests had too few crystals with such spins to give its error, but a weak ferromagnet's temperature can be over ten times too high."}, "notes": ["These values belong to the calculated collinear order, which may well not be the real one, and another order would have others.", "The spins are turned slightly, with all the electrons free to relax, and the energy is mapped on E = −Σ J e·e over pairs of unit vectors, so a positive J favours parallel spins.", "The response is on a k-mesh of 252 points, with 122 empty bands and a smearing of 0.1 eV.", "The Curie–Weiss temperature is much rougher than an ordering temperature, and can have the wrong sign where couplings compete.", "An element's sites are numbered as they come in the structure.", "The remaining notes are on the crystal's structure and ground state.", "A partly filled 5f shell has several states in r²SCAN, and a calculation can end in one that is up to 0.1 eV per atom above the lowest, with another gap and another ranking of the magnetic orders.", "The ground state's moments on neptunium are the spins alone, without the orbital moments that spin–orbit coupling brings. The real moments on neptunium, and their order, may be quite different, or they may vanish.", "r²SCAN+rVV10 can give a metal moments that are too large, or that the real one lacks, and can choose the wrong order."], "caution": "Some of these results are doubtful; see the notes after them.", "values": {"curie_temperature_K": null}, "structure": {"cell": {"a": 14.289, "b": 8.312, "c": 6.996, "beta": 121.44}, "sites": [["Np", "4i", 0.209, 0, 0.0198], ["Br", "2a", 0, 0, 0], ["Cl", "4i", 0.13, 0, 0.6127], ["Cl", "4i", 0.3067, 0, 0.4328], ["Cl", "8j", 0.132, 0.309, 0.9539]], "relaxed_in": "r²SCAN+rVV10", "starting_structure": "a calculated one from the Alexandria database"}, "ground_state": {"method": "r²SCAN+rVV10", "program": "dft", "energy_above_hull_meV_per_atom": 113, "magnetic_order": "ferromagnetic", "kind_of_order_is_decided_in_this_method": false}, "notes_on_the_results": {"notes": ["Because of the f moments of Np, none of the figures below is given as a value.", "An oxide or a halide without a gap is often a false metal, whose couplings can be far from the real crystal's.", "In this calculation it is a metal. Its spins are Np 2.50 μB, with what they induce around them. The moment on Cl1 (0.11 μB) counts as induced, and not as a spin. Spin–orbit coupling is left out, and the functional describes the f moments of Np badly, so what follows may be far from the truth.", "The chief couplings in meV, each with the first atom's number of such neighbours: Np–Np +3.1 (2 at 4.37 Å), +21.5 (1 at 5.83 Å), +2.7 (1 at 6.58 Å), +0.7 (2 at 7.00 Å), +0.14 (4 at 8.27 Å).", "All of one atom's couplings add up to: Np +32.7 meV. The model fades them out between 7 and 14 Å, and each sum is of the faded ones, though the chief couplings are given whole.", "In the model this order is stable against every small turn, so no spiral, canting or other order lies lower.", "In a classical Monte Carlo (UppASD) it orders at 55 K, against 126 K in mean field. The Curie–Weiss temperature is +126 K.", "Magnons, by UppASD's linear spin-wave theory without anisotropy: their band is 49 meV wide, and the stiffness D of ħω = Dq² is 70 meV Å², the geometric mean of three principal values that run from 48 to 140. That is an exchange stiffness A of 0.39 pJ/m. The higher magnons would be broadened by the electrons' spin flips.", "The remaining notes are on the crystal's structure and ground state.", "The crystal's relaxation moved far from the starting structure.", "The magnetic order is undecided, since the lowest states are too close to rank with confidence.", "The ground state's Fermi level lies about 0.2 eV above a gap of about 0.3 eV, with 1 electron between them for every 11 atoms, and about 0.4 eV below a gap of about 0.3 eV, with 1 hole between them for every 11 atoms. r²SCAN puts the filled 5f levels of neptunium too high and the empty ones too low, which can close a gap, and then makes its magnetic order unreliable. Such salts are usually insulators, so the real crystal may well have a gap.", "Spin–orbit coupling takes the ground state's density of states at the Fermi level from 0.33 to 0.25 per eV per atom."]}, "run_times": {"this_property": ["r²SCAN single point (11 atoms, 48 k-points, spin-polarised, light settings): 37 s on 4 vCPUs (AMD EPYC).", "r²SCAN single point with exchange couplings (11 atoms, 252 k-points, spin-polarised): 15 min on 16 vCPUs (Intel Xeon).", "UppASD, classical Heisenberg Monte Carlo temperature scan with the model's ground state and spin waves (2 spins and 66 couplings per cell, supercells of some thousands of spins): 24 s on 16 vCPUs (AMD EPYC).", "Together these used 4.1 vCPU-hours."]}}